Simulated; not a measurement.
{"formula": "CsSbS2", "space_group": "P2_1/c", "property": "relaxed structure and ground state", "method": {"name": "HSEsol", "program": "dft", "in_general": "The crystal is relaxed with density functional theory in a plane-wave PAW code, using HSEsol, a hybrid of PBEsol with a quarter of exact exchange at short range, with spin. DFT starts from a learned potential's guess (PET-MAD or PET-OMat) where that lies near the starting structure, and from the starting structure too where the guess goes far. A few collinear magnetic orders are tried wherever a moment survives, and the relaxation keeps the starting symmetry unless such an order lowers it. All this is at 0 K, for perfectly ordered crystals, without zero-point energy, spin–orbit coupling, a Hubbard U or long-range dispersion forces. Here r²SCAN relaxes each crystal first and searches its magnetic orders. HSEsol then relaxes it again on a coarser k-mesh, and its energy is corrected to the usual mesh by the change that r²SCAN shows between the two. In HSE06, where we tested it, that leaves an error of about 2 meV per atom in an insulator, and up to 20 in a metal. Where both functionals give a crystal no moments and a gap of over 0.15 eV, and r²SCAN shows that the coarser mesh displaces its structure, that is corrected in the same way.", "caveats": ["HSEsol keeps HSE06's screening length, which HSE06's authors chose partly by its agreement with 13 solids' measured band gaps, and this crystal may have been among them."]}, "values": {"volume_Å3_per_atom": 31.89, "density_g_per_cm3": 4.15, "formation_energy_eV_per_atom": -0.805, "band_gap_eV": 2.64, "least_direct_gap_eV": 2.81, "magnetic_order": "none"}, "structure": {"cell": {"a": 7.569, "b": 9.814, "c": 7.012, "beta": 101.59}, "sites": [["Cs", "4e", 0.1478, 0.0669, 0.2856], ["Sb", "4e", 0.4097, 0.6654, 0.3559], ["S", "4e", 0.1939, 0.7465, 0.546], ["S", "4e", 0.3181, 0.0648, 0.8025]], "relaxed_in": "HSEsol", "starting_structure": "a measured one from the Crystallography Open Database", "before_relaxation": {"space_group": "P2_1/c", "cell": {"a": 7.715, "b": 9.784, "c": 7.059, "beta": 101.44}, "sites": [["Cs", "4e", 0.1556, 0.0738, 0.2877], ["Sb", "4e", 0.3987, 0.6651, 0.3505], ["S", "4e", 0.1885, 0.7451, 0.5447], ["S", "4e", 0.3118, 0.0662, 0.8022]]}}, "measured": ["Measured at an unlisted temperature: a = 7.715 Å, b = 9.784 Å, c = 7.059 Å and β = 101.44° (Doklady Akademii Nauk SSSR 251, 603, 1980; COD 1530125). The relaxed volume is 2.3% smaller. In the measured cell, the relaxed fractional coordinates put every atom within 0.09 Å of its measured place."], "notes_on_the_results": {"notes": ["Relaxed CsSbS₂: space group P2_1/c, 16 atoms in the primitive cell, 31.89 Å³ per atom, 4.15 g/cm³", "Neighbours: Cs has 8 S at 3.56 to 3.86 Å and 1 Sb at 3.80 Å [1 more S at 4.40 Å]. Sb has 4 S (3 at 2.37 to 2.59 and 1 at 3.00 Å) [SbS₄, with angles of 87 to 176°]. S1 has 2 Sb at 2.44 and 2.59 Å (101° apart) and 4 Cs (2 at 3.56, 1 at 3.58 and 1 at 3.62 Å). S2 has 2 Sb at 2.37 and 3.00 Å (93° apart) and 4 Cs at 3.59 to 3.86 Å. The shortest Sb–Sb distance is 3.88 Å.", "Formation energy: −0.805 eV per atom, from bcc Cs (space group Im-3m), rhombohedral Sb (space group R-3m) and orthorhombic S₈ (space group Fddd).", "Magnetism: no moments.", "r²SCAN had relaxed the crystal to 33.74 Å³ per atom.", "Band gap (HSEsol): 2.64 eV, indirect, from a point near k = (0.04, 0, 0.33) to a point near k = (0.23, 0, 0). The least direct gap is 2.81 eV, at a point near k = (0.25, 0.28, 0.04). On this structure r²SCAN's gap is 2.26 eV, and its least direct gap is 2.43 eV. Here k is in the reciprocal axes of the conventional cell."]}, "run_times": {"this_calculation": ["r²SCAN single point, 3 runs (16 atoms): from 10 s (12 k-points) to 27 s (72 k-points) on 4 vCPUs (Intel Xeon), summing to 53 s.", "r²SCAN single point (16 atoms, 90 k-points): 6 s on 16 vCPUs (AMD EPYC).", "r²SCAN relaxation (16 atoms, 20 k-points, 8 steps): 54 s on 4 vCPUs (Intel Xeon Platinum 8488C).", "HSEsol relaxation (16 atoms, 12 k-points, 10 steps): 19 min on 16 vCPUs (Intel Xeon).", "r²SCAN single point with band energies, 2 runs (16 atoms, 20 k-points): 7 s (bands at 67 k-points) and 8 s (bands at 66 k-points) on 16 vCPUs (AMD EPYC).", "r²SCAN single point with band energies (16 atoms, 20 k-points, bands at 15 k-points): 29 s on 4 vCPUs (Intel Xeon).", "HSEsol single point with band energies (16 atoms, 20 k-points, bands at 5 k-points): 2.6 min on 16 vCPUs (AMD EPYC).", "Together these used 6.0 vCPU-hours."]}}